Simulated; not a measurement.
{"formula": "BaZnCl4", "space_group": "Pbcn", "property": "surface energy and band edges", "of": {"face": "(0 1 0)", "termination": "2 Cl, with Ba at 1.10 Å beneath it as cut"}, "method": {"name": "r²SCAN+rVV10 on a slab, with HSE06 for the band edges that are marked so", "program": "dft", "known_error": "In our tests on ten faces, ionisation energies were on average 0.4 eV off in HSE06 and 0.8 in r²SCAN, and up to 1.1 and 1.7 too low (MgO), and seven faces' affinities 0.3 and 0.4 eV off on average, and up to 0.9 and 1.2; the surface energy is untested."}, "notes": ["The cut breaks 9.1 Ba–Cl (3.17 Å) bonds per nm², for the two new faces together.", "The slab is bare and stoichiometric. A learned potential (PET-OMat) chose its cut and starting positions, from which r²SCAN+rVV10 relaxed it, with its middle held. A reconstruction may have been missed.", "The remaining notes are on the crystal's structure and ground state.", "The gap of a halide in r²SCAN+rVV10 is typically 25 to 35% too narrow, by our tests."], "values": {"surface_energy_J_per_m2": 0.32, "ionisation_energy_eV": 7.66, "electron_affinity_eV": 2.29, "ionisation_energy_hse06_eV": 8.27, "electron_affinity_hse06_eV": 2.02, "gap_at_face_eV": 5.37, "tensile_surface_stress_averaged_over_directions_N_per_m": 0.5, "outer_atoms_move_out_from_slab_middle_A": {"Cl": 0.03}}, "structure": {"cell": {"a": 6.487, "b": 15.28, "c": 6.755}, "sites": [["Ba", "4c", 0, 0.1291, 0.25], ["Zn", "4c", 0, 0.3897, 0.25], ["Cl", "8d", 0.1425, 0.299, 0.0189], ["Cl", "8d", 0.2458, 0.037, 0.9071]], "relaxed_in": "r²SCAN+rVV10", "starting_structure": "a measured one from the Crystallography Open Database", "slab": {"atoms": 48, "thickness_A": 30.6, "surface_cell": {"a": 6.49, "b": 6.75, "gamma": 90.0}}}, "ground_state": {"method": "r²SCAN+rVV10", "program": "dft", "energy_above_hull_meV_per_atom": 0, "magnetic_order": "none"}, "notes_on_the_results": {"notes": ["Another cut of this face gives 0.34 J/m²."]}, "run_times": {"this_property": ["The learned potential PET-OMat, first guess at the structure, which DFT may not use (24 atoms): 11 s on 4 vCPUs (Intel Xeon).", "The learned potential PET-OMat, screening and relaxations of candidate slabs, 3 runs (at most 128 atoms): from 45 s (1 face) to 7.5 min (14 faces) on 16 vCPUs, summing to 9.8 min.", "r²SCAN+rVV10 relaxation in a fixed cell, 9 runs (cell with vacuum): from 12 s (24 atoms, 9 k-points, 6 steps) to 70 s (72 atoms, 6 k-points, 5 steps) on 16 vCPUs, summing to 5.5 min.", "r²SCAN+rVV10 single point, 9 runs (cell with vacuum): from 9 s (24 atoms, 12 k-points) to 59 s (72 atoms, 8 k-points) on 16 vCPUs (AMD EPYC), summing to 3.8 min.", "r²SCAN+rVV10 single point, 6 runs (24 atoms): from 17 s (4 k-points, cell with vacuum) to 29 s (12 k-points, cell with vacuum) on 4 vCPUs, summing to 2.3 min.", "r²SCAN+rVV10 single point with band energies, 4 runs (cell with vacuum): from 40 s (48 atoms, 12 k-points, bands at 16 k-points) to 2.0 min (72 atoms, 8 k-points, bands at 14 k-points) on 16 vCPUs (AMD EPYC), summing to 5.4 min.", "r²SCAN+rVV10 single point with band energies, 2 runs (24 atoms, bands at 1 k-point): 24 s (8 k-points) and 27 s (12 k-points) on 4 vCPUs (Intel Xeon).", "HSE06 single point, 4 runs: from 16 s (24 atoms, 8 k-points) to 49 s (48 atoms, 2 k-points, cell with vacuum) on 16 vCPUs, summing to 2.2 min.", "Together these used 7.4 vCPU-hours.", "These runs were for 5 cuts of its faces together."]}}